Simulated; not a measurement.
{"material": "amorphous SiO₂/largely crystalline HfO₂ with an oxide layer of 75% Y and 25% Lu", "family": "dipole layers between amorphous silica and largely crystalline hafnia", "design": {"dopant": "Y", "codopant": "Lu", "share": 25}, "added_cations_1e14_per_cm2": {"Lu": 1.81, "Y": 5.44}, "method": "Learned potentials made this structure. NEP89 quenched the two films, and PET-MAD relaxed them, and then, with every mass set to 25 u, melted the middle of the stack at 5000 K, held it at 3200 K for 4.5 ps, cooled it to 1400 K in 9 ps and then to 100 K, and relaxed it. r²SCAN at 500 eV (PAW, Γ point, dipole correction) then relaxed it for up to 12 steps, towards 0.12 eV/Å. Atoms tagged 0 stayed where the potentials put them, and those tagged 2 moved as one body. The undoped stacks' and crystalline oxides' values were calculated beforehand in the DFT code, with the same PAW files. A threshold shift is the vacuum step of a blank, which is the same stack with a layer of HfO₂, less this stack's.", "check_against_measurements": "This method missed its check: for six elements, differences between mean shifts were 0.32 V off, where 0.25 was allowed and predicting no change gives 0.44. That supports a large change's direction, and not its size. The other quantities are unchecked. No measured shift was compared for Lu. Measured with Y alone, in other stacks: −0.14 V for 0.1 nm of its oxide, and −0.22 V for 0.7 nm (Zheng et al., IEEE Transactions on Electron Devices, 2022).", "limits": "There is no silicon channel, gate metal or fixed charge, and the layer was put at the interface by hand. The potentials have no explicit long-range electrostatics. PET-MAD's energies favour large dipoles more than r²SCAN's do, so it probably exaggerates differences between layers. The slab's free faces can set its gap. The melt's height is fixed by an assumed volume for each oxide, which the added thickness mostly repeats.", "note": "This is one small glass. Its step scatters from glass to glass by 0.6 to 1.2 V, depending on the layer, so only the mean of many is a prediction. A state's shares are as the DFT code divides it among the atoms, and another division would give other shares.", "zero_of_the_shifts": "The blank only adds HfO₂ to HfO₂, which should shift nothing, yet its vacuum step lies 0.26 ± 0.05 V from that of the stack with no layer, for an unknown cause. So the zero of these shifts is unsure by about that much, and those from the blank were mostly more negative than the measured ones.", "threshold_shift_of_all_cells_V": {"mean": -0.288, "standard_error": 0.077, "cells": 128, "mean_from_the_stack_with_no_layer": -0.024}, "r2SCAN": {"vacuum_step_hafnia_less_silica_eV": -0.344, "slab_gap_eV": 3.97, "highest_filled_state_shares": {"Si": 0.0, "O": 0.94, "Hf": 0.04, "Y": 0.0, "Lu": 0.01}, "lowest_empty_state_shares": {"Si": 0.0, "O": 0.42, "Hf": 0.57, "Y": 0.01, "Lu": 0.0}, "threshold_shift_V": -1.748, "largest_force_left_eV_per_angstrom": 0.098, "dopants": {"Lu": {"effective_coordination_number": 4.69, "oxygen_bond_angstrom": 2.158, "share_of_its_oxygens_on_Si": 0.4, "share_of_its_oxygens_on_Hf": 0.4}, "Y": {"effective_coordination_number": 5.03, "oxygen_bond_angstrom": 2.235, "share_of_its_oxygens_on_Si": 0.23, "share_of_its_oxygens_on_Hf": 0.68}}, "Si_O_Si_bridges": 45, "oxygens_on_one_Si": 6, "O_O_bonds": 0}, "structure_from_the_learned_potentials": {"cell_angstrom": [10.5, 10.5, 29.0], "elements": "Si O Si Si Si O O O O Si O O Si O O O O O Si O O Si O O Si Si O Si O Si O O O O Si O O Si O Si O O O Si Si O Si Si Si O Si O O O Si O O O O O O O O Si O O O O O Si O O O Hf Hf Hf Hf Hf Hf O Hf O Hf O O O O O Hf Hf O O O O Hf O O O Hf O O O O O Hf O O O O Hf Hf Hf Hf O O O O O O O O Hf O Hf O O O Hf O O O O Hf O O O O Hf O Hf O O Hf O O O Y O Y Lu O O Lu O Y O Y O O Y O O O Y", "tags": "11110110001110111110001100100110001001000111100100111100011001000011011112122121111121212221122221111212121121221211221111211221112211222222122211111111111111111111", "positions_angstrom": [[5.542, 8.739, 10.837], [8.63, 7.86, 12.742], [8.11, 8.079, 14.29], [2.27, 7.254, 9.39], [8.864, 7.868, 6.25], [10.07, 2.102, 11.817], [1.6, 5.919, 10.096], [5.533, 2.681, 6.588], [7.373, 4.471, 5.948], [2.384, 2.802, 8.803], [0.534, 8.991, 12.27], [9.267, 4.015, 10.224], [4.985, 5.685, 11.551], [10.433, 10.126, 8.479], [5.052, 7.338, 11.541], [8.783, 1.33, 9.656], [5.805, 4.974, 12.682], [3.216, 1.612, 9.575], [8.08, 7.54, 9.336], [9.747, 3.645, 5.299], [7.304, 3.575, 8.392], [9.928, 2.061, 5.679], [7.402, 9.509, 14.574], [8.947, 10.144, 11.591], [4.35, 5.27, 8.708], [6.373, 3.944, 7.098], [2.372, 8.27, 10.632], [0.784, 9.171, 7.466], [3.167, 4.187, 8.588], [1.86, 5.52, 11.661], [0.844, 4.283, 11.979], [6.188, 0.344, 5.569], [8.029, 0.079, 7.414], [1.421, 7.861, 8.152], [0.075, 3.37, 10.876], [2.064, 2.247, 7.34], [4.922, 0.519, 7.922], [6.007, 0.989, 11.948], [10.311, 8.581, 6.329], [8.949, 4.845, 6.08], [3.718, 6.763, 8.787], [1.593, 6.744, 12.642], [5.948, 9.793, 12.057], [8.479, 4.577, 8.936], [4.511, 0.636, 9.459], [1.906, 10.106, 6.783], [2.13, 1.106, 6.207], [8.808, 1.172, 11.26], [5.07, 1.144, 6.421], [5.334, 5.141, 7.439], [2.013, 8.298, 12.247], [4.96, 3.736, 19.464], [4.458, 9.581, 9.964], [7.836, 5.954, 9.48], [7.746, 10.481, 5.809], [3.649, 1.097, 5.623], [9.071, 6.394, 5.575], [5.215, 5.093, 10.06], [3.404, 7.591, 18.822], [9.815, 1.931, 7.308], [0.899, 1.515, 5.208], [5.629, 1.32, 10.4], [9.45, 4.824, 7.637], [9.256, 0.728, 8.247], [8.181, 7.773, 7.735], [7.981, 8.925, 5.369], [3.425, 5.077, 11.91], [7.505, 1.636, 12.064], [8.751, 1.072, 5.091], [9.551, 8.672, 11.706], [6.817, 8.377, 9.911], [1.062, 2.967, 9.693], [8.788, 6.685, 20.248], [6.999, 9.147, 23.479], [3.528, 5.535, 19.627], [8.749, 6.563, 22.38], [5.246, 1.312, 22.378], [2.572, 4.112, 16.154], [5.246, 6.561, 22.382], [6.969, 2.232, 17.632], [6.693, 2.547, 19.517], [4.812, 4.356, 15.466], [0.318, 4.237, 19.913], [9.002, 1.586, 15.625], [1.745, 10.442, 23.849], [10.279, 2.529, 19.125], [0.002, 5.155, 21.901], [10.276, 5.218, 18.357], [10.498, 9.15, 23.48], [1.746, 6.562, 22.385], [10.494, 10.404, 21.896], [1.856, 1.278, 20.312], [5.243, 1.291, 20.253], [3.495, 10.399, 21.894], [10.498, 3.898, 23.482], [6.998, 2.425, 22.09], [1.745, 2.748, 23.906], [3.573, 0.228, 18.496], [6.296, 5.696, 15.929], [2.536, 3.153, 14.391], [7.992, 4.053, 19.474], [8.748, 7.999, 23.907], [9.287, 9.204, 19.708], [5.246, 10.44, 23.851], [7.335, 9.797, 19.731], [10.498, 7.68, 22.09], [0.455, 0.282, 17.751], [7.346, 9.974, 17.827], [8.745, 10.441, 23.855], [3.457, 2.184, 19.335], [8.748, 1.312, 22.38], [3.498, 9.148, 23.478], [0.142, 7.671, 19.502], [1.747, 8.002, 23.908], [5.536, 8.993, 20.008], [5.268, 6.298, 20.336], [6.999, 10.398, 21.894], [3.496, 7.674, 22.093], [2.262, 3.846, 19.77], [6.608, 6.21, 17.806], [1.58, 6.292, 20.273], [3.588, 9.328, 19.859], [10.497, 2.432, 22.087], [0.081, 0.454, 19.601], [2.353, 8.995, 16.197], [6.998, 7.674, 22.091], [8.744, 5.19, 23.852], [3.005, 7.261, 16.835], [8.317, 1.14, 20.147], [3.173, 8.872, 13.145], [5.247, 2.748, 23.904], [3.493, 5.147, 21.898], [7.095, 5.807, 19.632], [0.484, 3.726, 16.076], [6.995, 5.148, 21.896], [3.496, 2.425, 22.091], [5.245, 5.189, 23.854], [3.496, 3.896, 23.482], [8.749, 2.749, 23.908], [1.744, 1.314, 22.376], [8.179, 4.86, 16.033], [5.248, 7.999, 23.905], [6.997, 3.896, 23.48], [1.747, 5.191, 23.861], [3.352, 5.311, 17.677], [4.999, 0.075, 15.557], [9.054, 3.12, 17.257], [9.392, 7.957, 10.233], [0.188, 9.528, 16.099], [7.05, 0.57, 16.129], [5.103, 1.653, 13.048], [3.031, 2.548, 17.39], [4.45, 3.553, 13.555], [1.43, 9.145, 19.931], [5.077, 8.828, 14.32], [9.398, 7.837, 15.235], [3.04, 0.556, 16.318], [1.849, 6.013, 15.716], [1.235, 0.592, 14.972], [10.186, 5.991, 16.276], [6.886, 7.038, 14.507], [4.7, 7.246, 15.844], [0.37, 7.71, 17.562], [0.27, 2.283, 14.411]]}, "structure_after_r2SCAN": {"cell_angstrom": [10.5, 10.5, 29.0], "elements": "Si O Si Si Si O O O O Si O O Si O O O O O Si O O Si O O Si Si O Si O Si O O O O Si O O Si O Si O O O Si Si O Si Si Si O Si O O O Si O O O O O O O O Si O O O O O Si O O O Hf Hf Hf Hf Hf Hf O Hf O Hf O O O O O Hf Hf O O O O Hf O O O Hf O O O O O Hf O O O O Hf Hf Hf Hf O O O O O O O O Hf O Hf O O O Hf O O O O Hf O O O O Hf O Hf O O Hf O O O Y O Y Lu O O Lu O Y O Y O O Y O O O Y", "tags": "11110110001110111110001100100110001001000111100100111100011001000011011112122121111121212221122221111212121121221211221111211221112211222222122211111111111111111111", "positions_angstrom": [[5.487, 8.714, 10.823], [8.385, 7.939, 12.663], [7.874, 8.176, 14.217], [2.265, 7.255, 9.386], [8.864, 7.868, 6.25], [10.026, 2.124, 11.789], [1.588, 5.921, 10.076], [5.533, 2.681, 6.588], [7.373, 4.471, 5.948], [2.384, 2.802, 8.803], [0.418, 8.834, 12.33], [9.263, 4.043, 10.21], [4.962, 5.65, 11.549], [10.433, 10.126, 8.479], [4.966, 7.309, 11.496], [8.758, 1.364, 9.628], [5.739, 4.952, 12.714], [3.206, 1.606, 9.57], [8.03, 7.526, 9.328], [9.747, 3.645, 5.299], [7.304, 3.575, 8.392], [9.928, 2.061, 5.679], [7.237, 9.63, 14.521], [9.005, 10.155, 11.501], [4.35, 5.27, 8.708], [6.373, 3.944, 7.098], [2.289, 8.294, 10.612], [0.784, 9.171, 7.466], [3.167, 4.187, 8.588], [1.86, 5.497, 11.63], [0.808, 4.301, 11.957], [6.188, 0.344, 5.569], [8.029, 0.079, 7.414], [1.421, 7.861, 8.152], [0.058, 3.377, 10.858], [2.064, 2.247, 7.34], [4.922, 0.519, 7.922], [5.981, 0.961, 11.933], [10.311, 8.581, 6.329], [8.949, 4.845, 6.08], [3.718, 6.763, 8.787], [1.692, 6.712, 12.635], [5.896, 9.773, 12.029], [8.466, 4.585, 8.928], [4.494, 0.619, 9.455], [1.906, 10.106, 6.783], [2.13, 1.106, 6.207], [8.787, 1.176, 11.229], [5.07, 1.144, 6.421], [5.334, 5.141, 7.439], [1.949, 8.29, 12.23], [4.544, 3.773, 19.349], [4.406, 9.564, 9.945], [7.782, 5.943, 9.451], [7.746, 10.481, 5.809], [3.649, 1.097, 5.623], [9.071, 6.394, 5.575], [5.22, 5.076, 10.053], [2.96, 7.658, 18.767], [9.815, 1.931, 7.308], [0.899, 1.515, 5.208], [5.63, 1.288, 10.376], [9.45, 4.824, 7.637], [9.256, 0.728, 8.247], [8.181, 7.773, 7.735], [7.981, 8.925, 5.369], [3.4, 4.985, 11.832], [7.483, 1.591, 12.049], [8.751, 1.072, 5.091], [9.453, 8.641, 11.692], [6.758, 8.358, 9.883], [1.056, 2.962, 9.688], [8.35, 6.694, 20.147], [6.529, 9.206, 23.375], [3.076, 5.615, 19.543], [8.279, 6.622, 22.276], [4.776, 1.37, 22.274], [2.295, 4.198, 16.043], [4.776, 6.62, 22.277], [6.631, 2.39, 17.47], [6.263, 2.578, 19.367], [4.546, 4.428, 15.416], [-0.144, 4.317, 19.82], [8.658, 1.817, 15.456], [1.275, 10.501, 23.745], [9.86, 2.605, 19.021], [-0.468, 5.213, 21.797], [9.819, 5.235, 18.22], [10.028, 9.209, 23.376], [1.276, 6.62, 22.281], [10.024, 10.463, 21.792], [1.388, 1.329, 20.197], [4.798, 1.344, 20.146], [3.025, 10.458, 21.79], [10.028, 3.956, 23.378], [6.528, 2.483, 21.986], [1.275, 2.807, 23.801], [3.113, 0.313, 18.388], [6.008, 5.788, 15.843], [2.363, 3.124, 14.334], [7.568, 4.063, 19.461], [8.279, 8.058, 23.803], [8.792, 9.221, 19.609], [4.776, 10.499, 23.746], [6.847, 9.83, 19.679], [10.028, 7.739, 21.986], [-0.28, 0.282, 17.647], [6.784, 10.127, 17.801], [8.275, 10.499, 23.75], [3.001, 2.256, 19.256], [8.278, 1.371, 22.275], [3.028, 9.206, 23.374], [-0.298, 7.751, 19.392], [1.277, 8.06, 23.804], [5.041, 9.046, 19.945], [4.818, 6.347, 20.236], [6.529, 10.456, 21.79], [3.026, 7.732, 21.988], [1.802, 3.92, 19.662], [6.252, 6.222, 17.73], [1.099, 6.353, 20.166], [3.112, 9.424, 19.772], [10.027, 2.491, 21.983], [-0.439, 0.53, 19.512], [2.137, 9.12, 16.143], [6.528, 7.733, 21.987], [8.274, 5.249, 23.747], [2.69, 7.338, 16.762], [7.887, 1.188, 20.058], [3.074, 8.971, 13.084], [4.777, 2.807, 23.8], [3.024, 5.206, 21.794], [6.656, 5.809, 19.578], [0.214, 3.839, 15.948], [6.525, 5.207, 21.792], [3.026, 2.484, 21.986], [4.775, 5.248, 23.75], [3.026, 3.955, 23.377], [8.279, 2.807, 23.803], [1.274, 1.372, 22.272], [7.889, 5.001, 15.901], [4.778, 8.058, 23.801], [6.528, 3.955, 23.375], [1.277, 5.25, 23.757], [2.99, 5.384, 17.591], [4.778, 0.215, 15.457], [8.708, 3.252, 17.151], [9.339, 7.918, 10.224], [-0.02, 9.529, 16.012], [6.8, 0.705, 16.048], [5.051, 1.645, 12.996], [2.651, 2.632, 17.299], [4.303, 3.519, 13.542], [0.949, 9.226, 19.813], [4.887, 8.903, 14.339], [9.167, 7.891, 15.129], [2.812, 0.696, 16.17], [1.584, 6.104, 15.584], [0.936, 0.674, 14.945], [9.916, 6.039, 16.163], [6.612, 7.184, 14.442], [4.42, 7.32, 15.8], [0.131, 7.722, 17.466], [-0.026, 2.358, 14.354]]}, "run_times": ["melt and quench of 2 cells with the learned potential PET-MAD, 64 runs (164 atoms): 2,551 to 5,134 s each on 4 vCPUs (AMD EPYC, Intel Xeon).", "r²SCAN relaxation, 128 runs (164 atoms): 140 to 786 s each on 16 vCPUs (AMD EPYC, Intel Xeon).", "HSE06 single point, 4 runs (164 atoms): 558 to 772 s each on 16 vCPUs (AMD EPYC)."]}